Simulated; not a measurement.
{"step": "AlH2(Me-amd)* → AlH(Me-amd)* + H*", "abbreviations": {"Me-amd": "N,N'-dimethylacetamidinate, C4H9N2"}, "face": "IrAl(110)", "about": "Part of a network of reactions for the thermal atomic layer deposition of IrAl on itself. The slab was cut from the crystal at rev-vdW-DF2's lattice (a = 3.006 Å), and is 6.5 Å thick, with its lowest 50% of atoms held and Al and Ir outermost. In rev-vdW-DF2 it had the lowest surface energy, by only 1 to 3%, of 8 endings of 5 low-index faces that aren't polar, each in its smallest cell, at chemical potentials midway between those of the film's equilibria with its two neighbouring solids. In rev-vdW-DF2's tests of this slab with Cl, CO and an adatom, a finer k-mesh than the energies' moved an energy of adsorption by up to 0.04 eV (2.2%), a wider cell (where the site was the same) by 0.02 eV (1.0%), and more held layers by 0.08 eV (4.1%), where the percentages are of those energies' mean size.", "method": "Plane-wave PAW DFT in our DFT code. rev-vdW-DF2 made the structures and vibrations, from starts that learned potentials proposed, and r²SCAN+rVV10, optB88-vdW and RPBE are single points on those structures. optB88-vdW is close kin to rev-vdW-DF2, so their agreement shows little, and RPBE has no dispersion, so it binds large fragments too weakly. A star marks what is adsorbed. Each fragment is alone in its cell on a clean face, where a film that grows is crowded and rough. Energies are electronic, with no zero-point energy unless they say so. The slab is Al32Ir32, with its lowest 32 atoms held, in a cell of 1.02 nm² by 25 Å, with a dipole correction. Its k-mesh is 2×2 shifted for structures and 3×3 for energies, which are extrapolated from a Gaussian smearing of 0.2 eV. Each energy had a search for lower electronic states. rev-vdW-DF2's also tested for a magnet, and the other methods have spin only where it found one. Wavenumbers are with the slab held still, so by the reduced mass the stretch of a bond to one of its atoms is too low, by up to about half where that atom is much the lighter. Reactants and products are each at their lowest found, and apart, from runs that aren't among those timed here. Free molecules and solids were relaxed in rev-vdW-DF2 too, in cells and meshes of their own, and each method has one cutoff for them and the slab. Atoms count as bonded within 1.22 times the sum of their covalent radii plus 0.1 Å, and hollows of different stacking aren't told apart.", "search": "The learned potential PET-MAD began 18 scans and 40 guesses with the bonds half made, and refined the lowest, which it also tried at 24 other places. Another learned potential climbed from 32 copies of the lowest tops. DFT tried 2 of the lowest paths, and a lower one may exist. Moves between sites and conformers are taken to be faster than the step. One calculator jumped between all these structures, which is the likely cause of any warning on its trajectory's energy.", "known_errors": ["Against 15 barriers of small molecules on Ru, Rh, Ir and NiAl, derived from measurements (three are those of functionals that match molecular beams, one of them RPBE), the mean absolute error was 0.41 eV (46% of the mean size) in rev-vdW-DF2, 0.50 (55%) in r²SCAN+rVV10, 0.35 (39%) in optB88-vdW and 0.16 (18%) in RPBE. On average rev-vdW-DF2 put the 7 from the gas 0.56 eV (77%) too low, the 5 splittings on the surface 0.29 eV (31%) too low and the 3 recombinations 0.28 eV (22%) too high. In rev-vdW-DF2, 29 differences between them of over 0.2 eV (0.87 on average) were 58% off, and 86% had the right sign. So rev-vdW-DF2 missed our pass mark (0.2 eV and 25%, with differences under 50% off and 85% right in sign). RPBE met it. Trends between faces are barely tested. No measured case had a halogen, a precursor or a large ligand, or was on Mo or a silicide.", "In all 26 whole reactions that were checked against tabulated enthalpies (of metal halides, carbonyls and RuO₄), all four methods put the way from the gaseous precursor to the film too far uphill, by a mean 1.6 to 1.9 eV a molecule (47% to 57% of the mean size). Their spread doesn't show this error, and how it's shared among the steps is unknown.", "A random 162 steps were searched again on PET-MAD alone, about three times as hard and from another seed. In rev-vdW-DF2 its top was over 0.1 eV lower (about 14% of a typical barrier) in 24, and that much higher in 11. Only 10 of the lower ones were converged saddles that lead to the products, and those were at most 0.5 eV lower.", "As a test of the program alone, VASP made r²SCAN+rVV10 single points on the same structures for 1099 steps of smaller fragments without spin. Its barriers differed from our DFT code's by a mean 0.004 eV (0.6% of their mean size), and by at most 0.03."], "outcome": "The top is a saddle that was converged on DFT's forces, with a negative curvature along its mode. DFT relaxations from its two sides gave the structures before and after it. Those could stop at 0.05 eV/Å, so either may be a shelf and no true minimum. The Al–H distance is already 2.05 Å in the minimum before this saddle, as such a bond is stretched in the reactant too. DFT also followed that first stretch, and its top lies 0.17 eV lower in rev-vdW-DF2, though that is no converged saddle.", "top_above_the_reactants_eV": {"rev-vdW-DF2": 0.16, "r²SCAN+rVV10": 0.18, "optB88-vdW": 0.18, "RPBE": 0.15, "range": "0.03 eV, 18% of their mean size (0.02 eV without RPBE)"}, "top_above_the_free_molecule_eV": {"rev-vdW-DF2": -3.75, "r²SCAN+rVV10": -4.35, "optB88-vdW": -3.57, "RPBE": -2.92, "range": "1.43 eV, 39% of their mean size (0.78 eV without RPBE)", "signs": "agree"}, "reaction_energy_eV": {"rev-vdW-DF2": -0.15, "r²SCAN+rVV10": -0.12, "optB88-vdW": -0.16, "RPBE": -0.16, "range": "0.04 eV, 27% of their mean size (0.04 eV without RPBE)", "signs": "agree"}, "rates": {"about": "By transition-state theory, at kT/h over the highest in free energy of the top and the two sides, with no tunnelling, diffusion or count of equivalent paths. Where two fragments meet, a constant is per site, and is to be multiplied by both coverages. The adsorbate's atoms vibrate harmonically on a rigid slab, with imaginary modes and those under 50 cm⁻¹ raised to that, which understates the entropy of what is loosely bound.", "°C": [200, 300, 400], "forward": {"rev-vdW-DF2_zero_point_change_to_the_top_eV": -0.06, "rev-vdW-DF2_prefactor_over_the_top_at_300_°C_per_s": "1.3e+13", "log10_rate_constant_per_s": {"rev-vdW-DF2": [12.1, 12.3, 12.5], "r²SCAN+rVV10": [11.9, 12.1, 12.3], "optB88-vdW": [11.8, 12.1, 12.3], "RPBE": [12.1, 12.3, 12.5], "range": [0.3, 0.2, 0.2], "range_without_RPBE": [0.3, 0.2, 0.2]}}, "backward": {"rev-vdW-DF2_zero_point_change_to_the_top_eV": -0.04, "rev-vdW-DF2_prefactor_over_the_top_at_300_°C_per_s": "4.4e+12", "log10_rate_constant_per_s": {"rev-vdW-DF2": [9.8, 10.3, 10.7], "r²SCAN+rVV10": [9.9, 10.4, 10.8], "optB88-vdW": [9.5, 10.0, 10.4], "RPBE": [9.8, 10.3, 10.7], "range": [0.4, 0.4, 0.4], "range_without_RPBE": [0.4, 0.4, 0.4]}}, "from_the_gas": {"about": "Of an ideal gas that is trapped at every collision, and then either leaves or takes this step, on 15 sites a nm².", "collisions_per_site_and_s_at_10_Pa": [7600.0, 6900.0, 6300.0], "log10_chance_per_collision": {"rev-vdW-DF2": [0.0, 0.0, 0.0], "r²SCAN+rVV10": [0.0, 0.0, 0.0], "optB88-vdW": [0.0, 0.0, 0.0], "RPBE": [0.0, 0.0, 0.0], "range": [0.0, 0.0, 0.0], "range_without_RPBE": [0.0, 0.0, 0.0]}}}, "in_rev-vdW-DF2": {"apart": {"AlH2(Me-amd)*": "Al to 2 Al and 2 Ir; H to 1 Ir (×2)", "AlH(Me-amd)*": "Al to 2 Al and 2 Ir; H to 1 Ir", "H*": "H to 1 Ir"}, "along_the_path": {"before": {"eV_against_the_top_on_the_structures_mesh": -0.17, "parting_Al1–H17_Å": 2.05, "bonded": "Al to 2 Al and 2 Ir; H to 1 Ir (×2)"}, "top": {"eV_against_the_top_on_the_structures_mesh": 0.0, "parting_Al1–H17_Å": 2.81, "bonded": "Al to 2 Al and 2 Ir; H to 1 Ir (×2)"}, "after": {"eV_against_the_top_on_the_structures_mesh": -0.02, "parting_Al1–H17_Å": 3.07, "bonded": "Al to 2 Al and 2 Ir; H to 2 Ir; H to 1 Ir"}}, "at_the_top": {"bonds_to_the_slab_Å": {"Al1–Ir(s)": [2.44, 2.53], "Al1–Al(s)": [2.92, 3.02], "H17–Ir(s)": [1.7], "H18–Ir(s)": [1.65]}, "own_bonds_Å": {"Al1–N6": 1.92, "C2–N6": 1.45, "Al1–C7": 2.34, "N6–C7": 1.34, "C7–C8": 1.49, "Al1–N12": 1.92, "C7–N12": 1.34, "N12–C13": 1.45}, "bader_charge_e": 0.96, "bader_charges_e": {"Al1": 2.21, "C2": 0.37, "N6": -1.37, "C7": 0.98, "C8": 0.02, "N12": -1.36, "C13": 0.37}, "work_function_eV": {"clean": 5.22, "with_it": 3.4}, "d_band_centre_of_the_bonded_atoms_when_clean_eV": -1.69, "largest_move_of_a_slab_atom_Å": 0.19, "wavenumbers_cm-1": "411i 27 40 45 57 65 86 103 122 139 159 197 214 252 265 272 279 338 517 560 586 593 694 801 936 1011 1064 1088 1107 1128 1141 1260 1348 1386 1406 1423 1424 1440 1442 1447 1448 1496 1513 1613 1921 2894 2900 2940 2946 2956 3005 3007 3009 3061", "structure_Å": "Al1 0.00 0.00 1.88; C2 -1.93 1.61 3.88; H3 -2.44 2.04 3.01; H4 -1.53 2.45 4.47; H5 -2.69 1.09 4.49; N6 -0.89 0.72 3.42; C7 -0.08 0.02 4.22; C8 -0.16 0.03 5.71; H9 0.02 1.05 6.08; H10 0.56 -0.65 6.17; H11 -1.17 -0.25 6.04; N12 0.80 -0.68 3.49; C13 1.79 -1.60 4.01; H14 1.33 -2.42 4.58; H15 2.53 -1.09 4.66; H16 2.33 -2.04 3.17; H17 -1.27 -2.36 1.06; H18 1.31 1.51 1.55; Al(s) -1.69 1.30 -0.12; Al(s) 1.90 -1.24 -0.11; Ir(s) -0.79 -1.20 -0.09; Ir(s) 0.99 1.29 -0.05"}}, "notes": ["No barrier was sought between the gas and its adsorbed state."], "doubts": ["Some of these results are doubtful; see the notes after them."], "notes_on_the_results": {"doubts": ["AlH2(Me-amd)* is 1.08 eV higher in rev-vdW-DF2 in the lowest pose found with no bond past the usual limit.", "AlH(Me-amd)* is 0.87 eV higher in rev-vdW-DF2 in the lowest pose found with no bond past the usual limit."]}, "run_times": ["a search for a fragment's poses with the learned potential PET-MAD (82 atoms): 436 s on 16 vCPUs (AMD EPYC).", "a search for a step's saddles with the learned potential PET-MAD (82 atoms): 771 s on 16 vCPUs (Intel Xeon).", "rev-vdW-DF2 search for a saddle and its ends in our DFT code, with the learned potential PET-MAD choosing the steps, 3 runs (82 atoms): 256 to 484 s each on 16 vCPUs (AMD EPYC, Intel Xeon).", "rev-vdW-DF2 relaxation of a slab in our DFT code (64 atoms): 18 s on 16 vCPUs (AMD EPYC).", "rev-vdW-DF2 single point on a slab in our DFT code, with a search for lower electronic states, 3 runs (64 to 82 atoms): 13 to 339 s each on 16 vCPUs (AMD EPYC).", "r²SCAN+rVV10 single point on a slab in our DFT code, with a search for lower electronic states, 2 runs (64 to 82 atoms): 79 to 214 s each on 16 vCPUs (AMD EPYC, Intel Xeon).", "optB88-vdW single point on a slab in our DFT code, with a search for lower electronic states, 2 runs (64 to 82 atoms): 30 to 133 s each on 16 vCPUs (AMD EPYC, Intel Xeon).", "RPBE single point on a slab in our DFT code, with a search for lower electronic states, 2 runs (64 to 82 atoms): 19 to 77 s each on 16 vCPUs (AMD EPYC, Intel Xeon).", "searches for saddles and their ends with a learned potential, and not DFT (82 atoms): 9 s on one shared H100.", "rev-vdW-DF2 force constants of an adsorbate by finite differences in our DFT code, 3 runs (82 atoms): 347 to 1,354 s each on 16 vCPUs (AMD EPYC, Intel Xeon)."]}